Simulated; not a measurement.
{"formula": "Ca3Au4Sn4", "space_group": "Immm", "property": "relaxed structure and formation energy", "method": {"name": "r²SCAN", "program": "our DFT code", "known_error": "On alloys and other crystals with few anions or none in our tests, it missed measured formation enthalpies by 0.05 eV per atom and volumes by 1.5% on average. Its competing phases and elements may have used any of our builds. Put on one zero, their energies agreed within 0.13 meV per atom in nine of ten, but about one magnetic run in fifty ended in another state."}, "notes": ["A learned potential took the relaxation's first steps, and DFT finished it. No distortion of lower symmetry was looked for, except any that an order of spins or orbitals brings, so the crystal may be unstable against one.", "The values with spin–orbit coupling rest on a further run, with no atom moved. All the others leave it out. In our tests on six compounds, our DFT code and VASP differed by 0.01 eV per atom on average in the coupling's effect on the formation energy.", "The hull is built from a list of measured and predicted phases of these elements, in the same method. Most of those were relaxed by a learned potential and then loosely by DFT, which in a few left the potential's cell as it was.", "In our tests the cohesive energies of 22 transition metals missed by 0.4 eV per atom on average, and a compound carries its elements' errors in proportion.", "The states at the Fermi level are averaged over about 0.1 eV.", "A label such as Ca1 counts that element's sites, in the structure's order.", "The formation energy is relative to fcc Ca, fcc Au and grey Sn.", "Our list of phases has no other structure of this formula, so none was compared.", "r²SCAN puts grey tin, the reference for Sn, about 0.1 eV per atom too far below white tin, the metal (against the real difference in Mehl et al., arXiv:2010.07168). So a metal's formation energy can be about 0.1 eV too high for each Sn atom, as our fit to measured intermetallics also finds, with a wide scatter. That changes its energy above the hull only where elemental Sn is a competing phase."], "values": {"formation_energy_eV_per_atom": -0.598, "energy_above_hull_meV_per_atom": 82, "cohesive_energy_eV_per_atom": 3.6, "band_gap_eV": 0.0, "states_at_fermi_level_per_eV_per_atom": 0.37, "unenhanced_sommerfeld_coefficient_mJ_per_K2_per_mol_of_atoms": 0.88, "density_g_per_cm3": 8.7, "volume_Å3_per_atom": 24.0, "magnetic_order": "none", "formation_energy_with_spin_orbit_eV_per_atom": -0.615, "band_gap_with_spin_orbit_eV": 0.0, "states_at_fermi_level_with_spin_orbit_per_eV_per_atom": 0.36, "dimensions_of_bonding": 3, "is_polar": false, "nearest_neighbours_Å": {"Au–Sn": 2.73, "Ca–Au": 3.21}, "neighbours": {"Ca1": "6 Au (4 at 3.29 and 2 at 3.48 Å) and 8 Sn at 3.70 Å", "Ca2": "6 Au (4 at 3.21 and 2 at 3.28 Å), 6 Sn (4 at 3.27 and 2 at 3.71 Å) and 1 Ca at 3.76 Å", "Au1": "2 Sn at 2.73 Å, 1 Au at 2.83 Å and 6 Ca (4 at 3.21 and 2 at 3.29 Å)", "Au2": "6 Sn (4 at 2.82 and 2 at 2.93 Å) and 3 Ca (2 at 3.28 and 1 at 3.48 Å)", "Sn": "4 Au (1 at 2.73, 2 at 2.82 and 1 at 2.93 Å), 1 Sn at 3.08 Å and 5 Ca (2 at 3.27, 2 at 3.70 and 1 at 3.71 Å) [2 more Sn at 3.55 Å]"}, "lowest_mixture_of_other_formulas": [{"formula": "CaAuSn", "space_group": "Pnma", "share_of_atoms": 0.818, "formation_energy_eV_per_atom": -0.802, "structure_is_from": "the Materials Project"}, {"formula": "AuSn", "space_group": "P6_3/mmc", "share_of_atoms": 0.182, "formation_energy_eV_per_atom": -0.13, "structure_is_from": "the Materials Project"}], "energy_above_that_mixture_meV_per_atom": 82}, "structure": {"cell": {"a": 4.358, "b": 7.746, "c": 15.641}, "sites": [["Ca", "2a", 0, 0, 0], ["Ca", "4j", 0.5, 0, 0.3798], ["Au", "4h", 0, 0.1825, 0.5], ["Au", "4i", 0, 0, 0.2228], ["Sn", "8l", 0, 0.3014, 0.336]], "relaxed_in": "r²SCAN", "before_relaxation": {"source": "a calculated one from the Alexandria database", "space_group": "Immm", "cell": {"a": 4.356, "b": 7.908, "c": 15.778}, "sites": [["Ca", "2a", 0, 0, 0], ["Ca", "4j", 0.5, 0, 0.3804], ["Au", "4h", 0, 0.1821, 0.5], ["Au", "4i", 0, 0, 0.2239], ["Sn", "8l", 0, 0.3015, 0.3354]]}}, "notes_on_the_results": {"notes": ["No lower state came from starting with parallel spins."]}, "run_times": {"relaxation_and_ground_state": ["The learned potential PET-MAD, first guess at the structure, which DFT may not use (11 atoms): 16 s on 4 vCPUs (AMD EPYC).", "Our DFT code, r²SCAN single point, 4 runs (11 atoms): from 15 s (135 k-points, light settings) to 24 s (135 k-points, spin-polarised, light settings) on 4 vCPUs (AMD EPYC), summing to 75 s.", "Our DFT code, r²SCAN single point (11 atoms, 384 k-points): 12 s on 16 vCPUs (AMD EPYC).", "Our DFT code, r²SCAN relaxation, 2 runs (11 atoms): 12 s (135 k-points, 6 steps) and 22 s (384 k-points, 5 steps) on 16 vCPUs (AMD EPYC).", "Our DFT code, r²SCAN single point with band energies (11 atoms, 200 k-points, bands at 175 k-points): 19 s on 16 vCPUs (AMD EPYC).", "Our DFT code, r²SCAN single point with density of states (11 atoms, 80 k-points, 640-point k-mesh for the density of states): 13 s on 16 vCPUs (AMD EPYC).", "Our DFT code, r²SCAN+SOC single point with density of states (11 atoms, 80 k-points, 640-point k-mesh for the density of states): 42 s on 16 vCPUs (AMD EPYC).", "Together these used 38 vCPU-minutes."]}}